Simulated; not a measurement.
{"formula": "CuAgSn", "space_group": "Immm", "property": "Mössbauer parameters", "of": {"nucleus": "119Sn"}, "method": {"name": "r²SCAN", "program": "dft", "known_error": "In our tests its isomer shifts missed 27 measured ones by 0.12 mm/s on average, and its splittings were typically a quarter off, and too large for tin(II)."}, "notes": ["The parameters are for atoms at rest. Velocities are for the γ ray of 23.87 keV. The splitting has the sign of eQVzz, for the excited level's tabulated quadrupole moment Q of −132 mb (Stone, IAEA, INDC(NDS)-0833, 2021).", "The isomer shift is against CaSnO₃ or SnO₂, from the density at the nucleus by a straight line that is fitted to the measured shifts of 27 sites. How well it ranks similar crystals hasn't been tested.", "Spin–orbit coupling is left out, which can move the gradients at and beside Sn. In our tests it moved some heavy elements' by next to nothing, and Bi's in Bi₂Se₃ by over half.", "The remaining notes are on the crystal's structure and ground state.", "r²SCAN puts grey tin, the reference for Sn, about 0.1 eV per atom too far below white tin, the metal (against the real difference in Mehl et al., arXiv:2010.07168). So a metal's formation energy can be about 0.1 eV too high for each Sn atom, as our fit to measured intermetallics also finds, with a wide scatter. That changes its energy above the hull only where elemental Sn is a competing phase."], "structure": {"cell": {"a": 3.081, "b": 6.013, "c": 11.769}, "sites": [["Cu", "4g", 0, 0.2206, 0], ["Ag", "4i", 0, 0, 0.3759], ["Sn", "4j", 0.5, 0, 0.159]], "relaxed_in": "r²SCAN", "starting_structure": "a calculated one from the Alexandria database"}, "values": {"sites": {"Sn": {"isomer_shift_mm_per_s": 2.32, "quadrupole_splitting_mm_per_s": 0.44, "Vzz_1e21_V_per_m2": -5.09, "asymmetry": 0.48, "Vzz_axis": "along c"}}}, "ground_state": {"method": "r²SCAN", "program": "dft", "energy_above_hull_meV_per_atom": 120, "magnetic_order": "none"}, "notes_on_the_results": {"notes": ["At Sn, a coarser mesh of k-points changes the quadrupole splitting by 0.02 mm/s.", "By Löwdin's projections, Sn's valence shell holds 1.65 s and 2.90 p electrons, of which the p orbital along the axis of Vzz holds 1.05 electrons, and the two across it 0.93 each on average. These counts move charge from anions to cations, so they compare only between sites with like neighbours, and to about 0.03 electron. In our tests an imbalance of under 0.2 electron followed the gradient poorly. In a few test crystals an s electron was worth about +3.6 mm/s of shift, and a p electron −0.4.", "The remaining notes are on the crystal's structure and ground state.", "The crystal's relaxation began in space group C2/m with 6 atoms in the primitive cell, and ended within 0.03 Å of the higher symmetry of space group Immm."]}, "run_times": {"this_property": ["r²SCAN single point with electric field gradients, 2 runs (6 atoms): 24 s (1,728 k-points) and 53 s (3,645 k-points) on 16 vCPUs (Intel Xeon).", "r²SCAN single point (6 atoms, 864 k-points): 69 s on 4 vCPUs (Intel Xeon).", "Together these used 25 vCPU-minutes."]}}